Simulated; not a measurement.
{"formula": "Y2O2Se", "space_group": "P6_3/mmc", "property": "electric field gradients and quadrupole couplings", "method": {"name": "r²SCAN", "program": "dft", "known_error": "In our tests on 74 crystals, 83 quadrupole couplings of various elements lay typically 10% from the measured ones, and within 25% four times in five, though small ones can be far off."}, "notes": ["The gradients are for atoms at rest. Vzz is the tensor's principal value of largest size. A coupling is the size of eQVzz/h, for the isotope's tabulated quadrupole moment Q (Stone, IAEA, INDC(NDS)-0833, 2021).", "The remaining notes are on the crystal's structure and ground state.", "The gap in r²SCAN is typically 20 to 30% too narrow, by our tests."], "structure": {"cell": {"a": 3.826, "c": 13.682}, "sites": [["Y", "4f", "1/3", "2/3", 0.1039], ["O", "4f", "1/3", "2/3", 0.5629], ["Se", "2b", 0, 0, 0.25]], "relaxed_in": "r²SCAN", "starting_structure": "a calculated one from the Alexandria database"}, "values": {"sites": {"Y": {"Vzz_1e21_V_per_m2": -0.25, "asymmetry": 0.0}, "O": {"Vzz_1e21_V_per_m2": -1.78, "asymmetry": 0.0, "Vzz_axis": "along c (towards a neighbouring Y)", "isotope": "17O", "quadrupole_coupling_size_MHz": 1.1, "highest_NQR_line_MHz": 0.33}, "Se": {"Vzz_1e21_V_per_m2": 6.29, "asymmetry": 0.0}}}, "ground_state": {"method": "r²SCAN", "program": "dft", "energy_above_hull_meV_per_atom": 0, "magnetic_order": "none"}, "notes_on_the_results": {"notes": ["By Löwdin's projections, O's p orbital along the axis of Vzz holds 1.69 electrons, and the two across it 1.66 each on average. These counts move charge from anions to cations, so they compare only between sites with like neighbours, and to about 0.03 electron. In our tests an imbalance of under 0.2 electron followed the gradient poorly."]}, "run_times": {"this_property": ["r²SCAN single point with electric field gradients (10 atoms, 300 k-points): 8 s on 4 vCPUs (AMD EPYC).", "r²SCAN single point (10 atoms, 300 k-points): 9 s on 4 vCPUs (AMD EPYC).", "Together these used 68 vCPU-seconds."]}}